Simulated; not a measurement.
{"formula": "Zn6InGa6", "space_group": "Immm", "property": "orbital make-up of the electronic states", "method": {"name": "r²SCAN, with Löwdin's projections of the states", "program": "our DFT code", "known_error": "In our tests on 61 crystals, our DFT code and VASP agreed within 0.05 eV on a centre and 1 point on a share nine times in ten, but another choice of orbitals often changes a share by 10 to 60% of itself, and typically moves a centre by 0.1 eV, or by 0.3 for an early metal's d and 0.7 for a metal's p."}, "notes": ["Our DFT code projects the states on free atoms' orbitals, made orthogonal by Löwdin's method, and our own script averages over energy, so counts and shares are approximate.", "A shell's centre is the mean energy of the middle 80% of its filled states, over all its element's atoms, and its marks are the means around their 10% and 90% points. Its count includes its share of the bonds, so a formally empty shell has one too.", "In our tests against measurement (in arXiv:1505.05245 and arXiv:2007.11150), r²SCAN put the d states of Zn and Cd 1.6 to 3.2 eV too high.", "Energies are from the Fermi level, and states are counted down to −17 eV. A shell may have gaps between its marks, so its centre is a mean and needn't be a level. Weight in a distant band can pull a mark far out, and the centre too.", "Densities of states are of both spins, and are converged to about 5%, except beside narrow peaks and in dips. Those at the Fermi level are averaged over about 0.1 eV, so beside a steep edge they take in its tail.", "The rest of the states lies in shells that aren't named, such as most elements' outer s, or in no orbital, as between the atoms. Most metals' empty p shells aren't projected on, so their neighbours' counts and shares take in part of that weight.", "These states are calculated without spin–orbit coupling, which would split In 5p."], "values": {"filled_shells": {"Zn 3d": {"electrons_per_atom": 10.0, "centre_eV": -8.01, "lower_mark_eV": -8.6, "upper_mark_eV": -7.6}, "In 5s": {"electrons_per_atom": 1.4, "centre_eV": -4.19, "lower_mark_eV": -9.0, "upper_mark_eV": -0.8}, "In 5p": {"electrons_per_atom": 1.7, "centre_eV": -4.86, "lower_mark_eV": -9.5, "upper_mark_eV": -1.0}, "Ga 4s": {"electrons_per_atom": 1.5, "centre_eV": -5.82, "lower_mark_eV": -9.9, "upper_mark_eV": -1.3}, "Ga 4p": {"electrons_per_atom": 2.5, "centre_eV": -4.01, "lower_mark_eV": -8.8, "upper_mark_eV": -0.7}}, "states_at_the_fermi_level_per_eV_per_atom": 0.32, "mean_states_per_eV_per_atom_in_ranges_from_the_fermi_level": {"−1.5 to 0 eV": 0.31, "−0.3 to 0 eV": 0.31, "0 to 0.3 eV": 0.29, "0 to 1.5 eV": 0.33}, "shares_at_the_fermi_level_percent": {"Ga 4p": 48, "Ga 4s": 16, "In 5p": 5, "In 5s": 4, "Zn 3d": 2, "the rest": 25}, "states_at_the_fermi_level_per_eV_per_atom_of_its_element": {"Zn 3d": 0.013, "In 5s": 0.15, "In 5p": 0.19, "Ga 4s": 0.11, "Ga 4p": 0.33}}, "structure": {"cell": {"a": 5.33, "b": 9.065, "c": 9.173}, "sites": [["Zn", "4i", 0, 0, 0.2524], ["Zn", "8k", 0.25, 0.25, 0.25], ["In", "2b", 0, 0.5, 0.5], ["Ga", "4g", 0, 0.1672, 0], ["Ga", "4h", 0, 0.1628, 0.5], ["Ga", "4j", 0.5, 0, 0.3564]], "relaxed_in": "r²SCAN", "starting_structure": "a calculated one, made by putting other elements into a structure from the Materials Project or the Crystallography Open Database and relaxing it with the learned potential PET-OMat"}, "ground_state": {"method": "r²SCAN", "program": "our DFT code", "energy_above_hull_meV_per_atom": 102, "magnetic_order": "none"}, "notes_on_the_results": {"notes": ["Within 1.5 eV of the Fermi level the density of states, per eV and atom and averaged over about 0.1 eV, is highest (0.39) at +1.05 eV. Within 1.5 eV of the Fermi level it is lowest (0.29) at +0.25 eV."]}, "run_times": {"this_property": ["Our DFT code, r²SCAN single point with density of states (13 atoms, 8×8×8 k-mesh, 14×14×14 k-mesh for the density of states): 53 s on 16 vCPUs (AMD EPYC)."]}}